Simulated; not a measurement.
{"formula": "PtPb", "space_group": "P6_3/mmc", "property": "relaxed structure and ground state", "method": {"name": "MS2", "program": "VASP 6.6.1", "in_general": "The crystal is relaxed with density functional theory in VASP, a plane-wave PAW code, using MS2, a meta-GGA functional, with spin. DFT starts from a learned potential's guess (PET-MAD or PET-OMat) where that lies near the starting structure, and from the starting structure too where the guess goes far. A few collinear magnetic orders are tried wherever a moment survives, and the relaxation keeps the starting symmetry unless such an order lowers it. All this is at 0 K, for perfectly ordered crystals, without zero-point energy, spin–orbit coupling, a Hubbard U or long-range dispersion forces. VASP gives the energies, forces and stresses, and our own optimiser moves the atoms and the cell, with the stress corrected for the finite cutoff. In our tests, runs on one structure settled in states up to 0.17 eV per atom apart, and volumes were up to 8% too small."}, "structure": {"cell": {"a": 4.281, "c": 5.459}, "sites": [["Pt", "2a", 0, 0, 0], ["Pb", "2c", "1/3", "2/3", 0.25]], "relaxed_in": "MS2", "starting_structure": "a calculated one from the Materials Project", "before_relaxation": {"space_group": "P6_3/mmc", "cell": {"a": 4.327, "c": 5.525}, "sites": [["Pt", "2a", 0, 0, 0], ["Pb", "2c", "1/3", "2/3", 0.25]]}}, "values": {"volume_Å3_per_atom": 21.66, "density_g_per_cm3": 15.42, "formation_energy_eV_per_atom": -0.215, "band_gap_eV": 0.0, "magnetic_order": "none"}, "notes_on_the_results": {"notes": ["Relaxed PtPb: space group P6_3/mmc, 4 atoms in the primitive cell, 21.66 Å³ per atom, 15.42 g/cm³", "Neighbours: Pt has 2 Pt at 2.73 Å and 6 Pb at 2.82 Å. Pb has 6 Pt at 2.82 Å. The shortest Pb–Pb distance is 3.68 Å.", "Formation energy: −0.215 eV per atom, from fcc Pt (space group Fm-3m) and fcc Pb (space group Fm-3m).", "Magnetism: no moments. No lower state came from starting with parallel spins.", "Band gap (MS2): none, so it is a metal. The density of states at the Fermi level, averaged over about 0.1 eV, is 0.45 per eV per atom."]}, "run_times": {"this_calculation": ["VASP, MS2 single point, 3 runs (4 atoms, light settings): from 41 s (384 k-points) to 2.0 min (384 k-points, spin-polarised) on 4 vCPUs (AMD EPYC), summing to 3.8 min.", "The learned potential PET-OMat, finite-difference Hessian to precondition DFT's relaxation, 2 runs (4 atoms): 8 to 12 s each on 4 vCPUs.", "VASP, MS2 relaxation (4 atoms, 294 k-points, 4 steps): 4.5 min on 4 vCPUs (AMD EPYC).", "VASP, MS2 relaxation (4 atoms, 1,470 k-points, 3 steps): 3.3 min on 16 vCPUs (Intel Xeon).", "VASP, MS2 single point with band energies (4 atoms, 567 k-points, bands at 114 k-points): 4.9 min on 4 vCPUs (AMD EPYC).", "Together these used 1.8 vCPU-hours."]}}